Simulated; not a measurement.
{"formula": "ZnIr2Te4", "space_group": "Fd-3m", "property": "relaxed structure and formation energy", "method": {"name": "r²SCAN+rVV10", "program": "our DFT code"}, "notes": ["A learned potential took the relaxation's first steps, and DFT finished it. No distortion of lower symmetry was looked for, except any that an order of spins or orbitals brings, so the crystal may be unstable against one.", "The values with spin–orbit coupling rest on a further run, with no atom moved. All the others leave it out. In our tests on six compounds, our DFT code and VASP differed by 0.01 eV per atom on average in the coupling's effect on the formation energy.", "The hull is built from a list of measured and predicted phases of these elements, in the same method. Most of those were relaxed by a learned potential and then loosely by DFT, which in a few left the potential's cell as it was.", "In our tests the cohesive energies of 22 transition metals missed by 0.4 eV per atom on average, and a compound carries its elements' errors in proportion.", "The formation energy is relative to hcp Zn, fcc Ir and trigonal Te.", "Our list of phases has no other structure of this formula, so none was compared.", "Without spin–orbit coupling, a narrow gap in r²SCAN+rVV10 of a compound of Sb, Te, Hg or Tl can be too wide as well as too narrow.", "With spin–orbit coupling a gap in r²SCAN+rVV10 is usually too narrow, so it needn't be nearer the real one than the gap without."], "caution": "Some of these results are doubtful; see the notes after them.", "structure": {"origin_choice": 2, "cell": {"a": 11.193}, "sites": [["Zn", "8a", 0.125, 0.125, 0.125], ["Ir", "16d", 0.5, 0.5, 0.5], ["Te", "32e", 0.2634, 0.2634, 0.2634]], "relaxed_in": "r²SCAN+rVV10", "before_relaxation": {"source": "a calculated one from the Open Quantum Materials Database", "space_group": "Fd-3m", "origin_choice": 2, "cell": {"a": 11.346}, "sites": [["Zn", "8a", 0.125, 0.125, 0.125], ["Ir", "16d", 0.5, 0.5, 0.5], ["Te", "32e", 0.2649, 0.2649, 0.2649]]}}, "values": {"formation_energy_eV_per_atom": -0.324, "energy_above_hull_meV_per_atom": 48, "cohesive_energy_eV_per_atom": 4.17, "band_gap_eV": 0.65, "gap_is_direct": false, "least_direct_gap_eV": 0.84, "density_g_per_cm3": 9.1, "volume_Å3_per_atom": 25.04, "magnetic_order": "none", "formation_energy_with_spin_orbit_eV_per_atom": -0.305, "band_gap_with_spin_orbit_eV": 0.34, "least_direct_gap_with_spin_orbit_eV": 0.61, "dimensions_of_bonding": 3, "is_polar": false, "nearest_neighbours_Å": {"Ir–Te": 2.66, "Zn–Te": 2.68}, "neighbours": {"Zn": "4 Te at 2.68 Å [ZnTe₄ tetrahedron]", "Ir": "6 Te at 2.66 Å [IrTe₆ octahedron, angles 83 to 97°]", "Te": "3 Ir at 2.66 Å and 1 Zn at 2.68 Å"}, "shortest_distances_of_other_pairs_Å": {"Ir–Ir": 3.96}, "lowest_mixture_of_other_formulas": [{"formula": "IrTe2", "space_group": "C2/m", "share_of_atoms": 0.643, "formation_energy_eV_per_atom": -0.341, "structure_is_from": "the Materials Project"}, {"formula": "ZnTe", "space_group": "F-43m", "share_of_atoms": 0.286, "formation_energy_eV_per_atom": -0.534, "structure_is_from": "the Materials Project"}, {"formula": "Ir", "share_of_atoms": 0.071}], "energy_above_that_mixture_meV_per_atom": 48}, "notes_on_the_results": {"notes": ["With a gap as narrow as this crystal's, r²SCAN+rVV10 can put the wrong valley lowest, as it does in Ge.", "Through its 4 Te, Zn shares corners with 12 Ir. Through its 6 Te, Ir shares edges with 6 Ir, and corners with 6 Zn.", "No moments survive from a start with parallel spins.", "The band gap is indirect, from a point near k = (0.38, 0.29, 0) to a point near k = (1, 0.14, 0.14). The least direct gap lies at a point near k = (0.76, 0, 0). Here k is in the reciprocal axes of the conventional cell."], "on_the_method": {"known_error": "On compounds with a large volume per atom in our tests, it missed measured formation enthalpies by 0.06 eV per atom and volumes by 1.7% on average. Its competing phases and elements may have used any of our builds. Put on one zero, their energies agreed within 0.13 meV per atom in nine of ten, but about one magnetic run in fifty ended in another state."}}, "run_times": {"relaxation_and_ground_state": ["The learned potential PET-MAD, first guess at the structure, which DFT may not use (14 atoms): 13 s on 4 vCPUs (AMD EPYC).", "Our DFT code, r²SCAN+rVV10 single point, 4 runs (14 atoms): from 9 s (3×3×3 k-mesh, spin-polarised) to 12 s (5×5×5 k-mesh) on 4 vCPUs (AMD EPYC), summing to 43 s.", "Our DFT code, r²SCAN+rVV10 relaxation (14 atoms, 4×4×4 k-mesh, 4 steps): 9 s on 16 vCPUs (AMD EPYC).", "Our DFT code, r²SCAN+rVV10 single point with band energies (14 atoms, 4×4×4 k-mesh, bands at 34 k-points): 10 s on 16 vCPUs (AMD EPYC).", "Our DFT code, r²SCAN+rVV10 single point with band energies, 3 runs (14 atoms, 4×4×4 k-mesh): from 12 s (bands at 6 k-points) to 18 s (bands at 20 k-points) on 4 vCPUs (AMD EPYC), summing to 44 s.", "Our DFT code, r²SCAN+rVV10+SOC single point with band energies, 2 runs (14 atoms, 4×4×4 k-mesh): 15 s (with a search for the band edges over many further k-points) and 16 s (bands at 10 k-points) on 16 vCPUs (AMD EPYC).", "Together these used 20 vCPU-minutes."]}}